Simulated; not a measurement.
{"formula": "CaPd4Ag", "space_group": "F-43m", "property": "electric field gradients and quadrupole couplings", "method": {"name": "r²SCAN", "program": "our DFT code", "known_error": "In our tests on 74 crystals, 83 quadrupole couplings of various elements lay typically 10% from the measured ones, and within 25% four times in five, though small ones can be far off."}, "notes": ["The gradients are for atoms at rest. Vzz is the tensor's principal value of largest size. A coupling is the size of eQVzz/h, for the isotope's tabulated quadrupole moment Q (Stone, IAEA, INDC(NDS)-0833, 2021).", "The gradient at Pd is what is left of large parts that cancel. In our repeats of gradients over 0.3 × 10²¹ V/m² that passed our other checks, our DFT code's and VASP's sizes differed by over a quarter at 3 of 36 sites of Pd and 12 of 55 of Pt."], "structure": {"cell": {"a": 7.505}, "sites": [["Ca", "4a", 0, 0, 0], ["Pd", "16e", 0.6246, 0.6246, 0.6246], ["Ag", "4c", 0.25, 0.25, 0.25]], "relaxed_in": "r²SCAN", "starting_structure": "a calculated one from the Alexandria database"}, "values": {"sites": {"Ca": {"Vzz_1e21_V_per_m2": 0.0}, "Pd": {"Vzz_1e21_V_per_m2": -3.85, "asymmetry": 0.0, "Vzz_axis": "along ⟨111⟩", "isotope": "105Pd", "quadrupole_coupling_size_MHz": 61.5, "highest_NQR_line_MHz": 18.4}, "Ag": {"Vzz_1e21_V_per_m2": 0.0}}}, "ground_state": {"method": "r²SCAN", "program": "our DFT code", "energy_above_hull_meV_per_atom": 16, "magnetic_order": "none"}, "notes_on_the_results": {"notes": ["Among the atoms of Pd, Vzz lies along 4 different directions.", "By Löwdin's projections, Pd's d orbitals hold 9.37 electrons, and dxy + dx²−y² − (dxz + dyz)/2 − dz² is +0.13, with z along the axis of Vzz. These counts move charge from anions to cations, so they compare only between sites with like neighbours, and to about 0.03 electron. A positive imbalance makes Vzz more positive, but uneven p orbitals, which aren't counted, often outweigh it."]}, "run_times": {"this_property": ["Our DFT code, r²SCAN single point with electric field gradients, 2 runs (6 atoms): 14 s (12×12×12 k-mesh) and 24 s (16×16×16 k-mesh) on 4 vCPUs (AMD EPYC).", "Our DFT code, r²SCAN single point (6 atoms, 1,024 k-points): 13 s on 4 vCPUs (AMD EPYC).", "Together these used 3.4 vCPU-minutes."]}}